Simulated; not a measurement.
{"formula": "Ce2US5", "space_group": "Pnma", "property": "band gap", "method": {"name": "HSE06, without phonons or spin–orbit coupling", "program": "dft", "known_error": "We have no test on such magnets, and in our tests on four magnetic dioxides of actinides HSE06 missed the measured gap by 0.3 eV on average."}, "notes": ["HSE06 with spin–orbit coupling isn't set up here for magnets.", "Spin–orbit coupling, which is left out, splits a partly filled f shell, and may change this gap markedly.", "The remaining notes are on the crystal's structure and ground state.", "r²SCAN leaves the 4f electron of trivalent Ce at the Fermi level, which can make an insulator a metal. A partly filled 4f shell has several states in r²SCAN, and a calculation can end in one that is up to 0.1 eV per atom above the lowest.", "A partly filled 5f shell has several states in r²SCAN, and a calculation can end in one that is up to 0.1 eV per atom above the lowest, with another gap and another ranking of the magnetic orders.", "The ground state's moments on uranium are the spins alone, without the orbital moments that spin–orbit coupling brings. The real moments on uranium, and their order, may be quite different, or they may vanish.", "r²SCAN puts the filled 5f levels of uranium too high and the empty ones too low, so the real gap may be much wider than r²SCAN's.", "r²SCAN can choose the wrong magnetic order, or give one to a crystal that really has none."], "structure": {"cell": {"a": 11.921, "b": 8.212, "c": 7.551}, "sites": [["Ce", "8d", 0.1759, 0.0004, 0.0267], ["U", "4c", 0.009, 0.25, 0.5707], ["S", "4c", 0.0005, 0.25, 0.9554], ["S", "4c", 0.1873, 0.25, 0.3342], ["S", "4c", 0.2856, 0.25, 0.8076], ["S", "8d", 0.0938, 0.5397, 0.6633]], "relaxed_in": "r²SCAN", "starting_structure": "a calculated one from the Materials Project"}, "values": {"band_gap_eV": 1.49, "gap_type": "direct", "valence_top_at": "Γ", "conduction_bottom_at": "Γ", "least_direct_gap_eV": 1.49, "band_gap_with_spin_orbit_eV": null}, "ground_state": {"method": "r²SCAN", "program": "dft", "energy_above_hull_meV_per_atom": 0, "band_gap_eV": 0.17, "band_gap_with_spin_orbit_eV": 0.0, "magnetic_order": "ferromagnetic"}, "notes_on_the_results": {"notes": ["Both edges belong to the majority spin."]}, "run_times": {"this_property": ["HSE06 single point with band energies, 2 runs (32 atoms, 12 k-points, bands at 6 k-points, spin-polarised): 49 to 53 min each on 32 vCPUs (AMD EPYC).", "PBEsol+U single point (32 atoms, 4 k-points, spin-polarised): 4.3 min on 16 vCPUs (AMD EPYC).", "PBEsol+U single point (32 atoms, 4 k-points, spin-polarised): 1.9 min on 4 vCPUs (AMD EPYC).", "PBEsol+U search for the lowest filling of the orbitals (32 atoms, 4 k-points, spin-polarised, light settings): 7.8 min on 16 vCPUs (AMD EPYC).", "Together these used 58 vCPU-hours."]}}